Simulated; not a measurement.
{"step": "C2H5* → C2H4* + H*", "face": "Ni₂Al₃(10-11)", "about": "Part of a network of reactions for the thermal atomic layer deposition of Ni2Al3 on itself. The slab was cut from the crystal at rev-vdW-DF2's lattice (a = 4.023, c = 4.895 Å), and is 8.5 Å thick, with its lowest 56% of atoms held and Al outermost. In rev-vdW-DF2 it had the lowest surface energy of 27 endings of 9 low-index faces that aren't polar, each in its smallest cell, at chemical potentials midway between those of the film's equilibria with its two neighbouring solids. In rev-vdW-DF2's tests of this slab with Cl, CO and an adatom, a finer k-mesh than the energies' moved an energy of adsorption by up to 0.01 eV (0.9%), a wider cell (where the site was the same) by 0.01 eV (0.9%), and more held layers by 0.04 eV (2.9%), where the percentages are of those energies' mean size.", "method": "Plane-wave PAW DFT in our DFT code. rev-vdW-DF2 made the structures and vibrations, from starts that learned potentials proposed, and r²SCAN+rVV10, optB88-vdW and RPBE are single points on those structures. optB88-vdW is close kin to rev-vdW-DF2, so their agreement shows little, and RPBE has no dispersion, so it binds large fragments too weakly. A star marks what is adsorbed. Each fragment is alone in its cell on a clean face, where a film that grows is crowded and rough. Energies are electronic, with no zero-point energy unless they say so. The slab is Al60Ni30, with its lowest 50 atoms held, in a cell of 1.21 nm² by 25 Å, with a dipole correction. Its k-mesh is 2×2 shifted for structures and 3×3 for energies, which are extrapolated from a Gaussian smearing of 0.2 eV. Each energy had a search for lower electronic states. rev-vdW-DF2's also tested for a magnet, and the other methods have spin only where it found one. Wavenumbers are with the slab held still, so by the reduced mass the stretch of a bond to one of its atoms is too low, by up to about half where that atom is much the lighter. Reactants and products are each at their lowest found, and apart, from runs that aren't among those timed here. Atoms count as bonded within 1.22 times the sum of their covalent radii plus 0.1 Å, and hollows of different stacking aren't told apart.", "search": "The learned potential PET-MAD began 18 scans and 40 guesses with the bonds half made, and refined the lowest, which it also tried at 24 other places. Another learned potential climbed from 32 copies of the lowest tops. DFT tried 4 of the lowest paths, and a lower one may exist. Moves between sites and conformers are taken to be faster than the step. One calculator jumped between all these structures, which is the likely cause of any warning on its trajectory's energy.", "known_errors": ["Against 15 barriers of small molecules on Ru, Rh, Ir and NiAl, derived from measurements (three are those of functionals that match molecular beams, one of them RPBE), the mean absolute error was 0.41 eV (46% of the mean size) in rev-vdW-DF2, 0.50 (55%) in r²SCAN+rVV10, 0.35 (39%) in optB88-vdW and 0.16 (18%) in RPBE. On average rev-vdW-DF2 put the 7 from the gas 0.56 eV (77%) too low, the 5 splittings on the surface 0.29 eV (31%) too low and the 3 recombinations 0.28 eV (22%) too high. In rev-vdW-DF2, 29 differences between them of over 0.2 eV (0.87 on average) were 58% off, and 86% had the right sign. So rev-vdW-DF2 missed our pass mark (0.2 eV and 25%, with differences under 50% off and 85% right in sign). RPBE met it. Trends between faces are barely tested. No measured case had a halogen, a precursor or a large ligand, or was on Mo or a silicide.", "A random 162 steps were searched again on PET-MAD alone, about three times as hard and from another seed. In rev-vdW-DF2 its top was over 0.1 eV lower (about 14% of a typical barrier) in 24, and that much higher in 11. Only 10 of the lower ones were converged saddles that lead to the products, and those were at most 0.5 eV lower.", "As a test of the program alone, VASP made r²SCAN+rVV10 single points on the same structures for 1099 steps of smaller fragments without spin. Its barriers differed from our DFT code's by a mean 0.004 eV (0.6% of their mean size), and by at most 0.03."], "outcome": "The top is a saddle that was converged on DFT's forces, with a negative curvature along its mode. DFT relaxations from its two sides gave the structures before and after it. Those could stop at 0.05 eV/Å, so either may be a shelf and no true minimum.", "top_above_the_reactants_eV": {"rev-vdW-DF2": 1.25, "r²SCAN+rVV10": 1.35, "optB88-vdW": 1.23, "RPBE": 1.29, "range": "0.12 eV, 9% of their mean size (0.12 eV without RPBE)"}, "reaction_energy_eV": {"rev-vdW-DF2": -0.2, "r²SCAN+rVV10": -0.19, "optB88-vdW": -0.26, "RPBE": -0.14, "range": "0.12 eV, 61% of their mean size (0.07 eV without RPBE)", "signs": "agree"}, "rates": {"about": "By transition-state theory, at kT/h over the highest in free energy of the top and the two sides, with no tunnelling, diffusion or count of equivalent paths. Where two fragments meet, a constant is per site, and is to be multiplied by both coverages. The adsorbate's atoms vibrate harmonically on a rigid slab, with imaginary modes and those under 50 cm⁻¹ raised to that, which understates the entropy of what is loosely bound.", "°C": [200, 300, 400], "forward": {"rev-vdW-DF2_zero_point_change_to_the_top_eV": -0.15, "rev-vdW-DF2_prefactor_over_the_top_at_300_°C_per_s": "4.8e+12", "log10_rate_constant_per_s": {"rev-vdW-DF2": [0.9, 3.0, 4.5], "r²SCAN+rVV10": [-0.2, 2.1, 3.7], "optB88-vdW": [1.1, 3.2, 4.6], "RPBE": [0.4, 2.6, 4.2], "range": [1.3, 1.1, 0.9], "range_without_RPBE": [1.3, 1.1, 0.9]}}, "backward": {"rev-vdW-DF2_zero_point_change_to_the_top_eV": 0.0, "rev-vdW-DF2_prefactor_over_the_top_at_300_°C_per_s": "3.1e+13", "log10_rate_constant_per_s": {"rev-vdW-DF2": [-2.0, 0.8, 2.7], "r²SCAN+rVV10": [-3.0, 0.0, 2.0], "optB88-vdW": [-2.4, 0.4, 2.4], "RPBE": [-1.8, 0.9, 2.9], "range": [1.2, 0.9, 0.9], "range_without_RPBE": [1.0, 0.8, 0.7]}}}, "in_rev-vdW-DF2": {"apart": {"C2H5*": "C to 1 Al", "C2H4*": "C to 1 Al (×2)", "H*": "H to 1 Al"}, "along_the_path": {"before": {"eV_against_the_top_on_the_structures_mesh": -1.22, "parting_C4–H7_Å": 1.11, "bonded": "C to 1 Al"}, "top": {"eV_against_the_top_on_the_structures_mesh": 0.0, "parting_C4–H7_Å": 2.02, "bonded": "C to 1 Al; H to 1 Al"}, "after": {"eV_against_the_top_on_the_structures_mesh": -0.14, "parting_C4–H7_Å": 2.78, "bonded": "C to 1 Al; H to 1 Al"}}, "at_the_top": {"bonds_to_the_slab_Å": {"C1–Al(s)": [2.35], "H7–Al(s)": [1.64]}, "own_bonds_Å": {"C1–H2": 1.09, "C1–H3": 1.09, "C1–C4": 1.37, "C4–H5": 1.09, "C4–H6": 1.09}, "bader_charge_e": -0.83, "bader_charges_e": {"C1": -0.34, "H2": 0.02, "H3": 0.04, "C4": -0.02, "H5": 0.05, "H6": 0.05, "H7": -0.64}, "work_function_eV": {"clean": 3.87, "with_it": 3.66}, "largest_move_of_a_slab_atom_Å": 0.27, "wavenumbers_cm-1": "237i 78 104 128 276 322 358 571 800 826 917 931 1202 1242 1405 1500 1639 3002 3059 3090 3151", "structure_Å": "C1 0.00 0.00 2.49; H2 1.05 -0.28 2.40; H3 -0.71 -0.83 2.60; C4 -0.32 1.23 3.02; H5 -1.31 1.44 3.42; H6 0.45 1.99 3.19; H7 -0.97 2.67 1.76; Al(s) -0.25 0.00 0.16; Al(s) -0.88 2.96 0.15"}}, "run_times": ["a search for a fragment's poses with the learned potential PET-MAD (97 atoms): 343 s on 16 vCPUs (Intel Xeon).", "a search for a step's saddles with the learned potential PET-MAD (97 atoms): 1,487 s on 16 vCPUs (Intel Xeon).", "rev-vdW-DF2 search for a saddle and its ends in our DFT code, with the learned potential PET-MAD choosing the steps, 2 runs (97 atoms): 474 to 854 s each on 16 vCPUs (AMD EPYC, Intel Xeon).", "rev-vdW-DF2 relaxation of a slab in our DFT code (90 atoms): 31 s on 16 vCPUs (AMD EPYC).", "rev-vdW-DF2 single point on a slab in our DFT code, with a search for lower electronic states, 3 runs (90 to 97 atoms): 43 to 650 s each on 16 vCPUs (Intel Xeon).", "r²SCAN+rVV10 single point on a slab in our DFT code, with a search for lower electronic states, 2 runs (90 to 97 atoms): 135 to 140 s each on 16 vCPUs (AMD EPYC).", "optB88-vdW single point on a slab in our DFT code, with a search for lower electronic states, 2 runs (90 to 97 atoms): 32 to 125 s each on 16 vCPUs (AMD EPYC, Intel Xeon).", "RPBE single point on a slab in our DFT code, with a search for lower electronic states, 2 runs (90 to 97 atoms): 42 to 64 s each on 16 vCPUs (AMD EPYC, Intel Xeon).", "searches for saddles and their ends with a learned potential, and not DFT (97 atoms): 6 s on one shared H100.", "rev-vdW-DF2 force constants of an adsorbate by finite differences in our DFT code, 2 runs (97 atoms): 852 to 1,025 s each on 16 vCPUs (Intel Xeon)."]}